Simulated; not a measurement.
{"formula": "Ni3RhB2", "space_group": "C2/m", "property": "electric field gradients and quadrupole couplings", "method": {"name": "r²SCAN", "program": "our DFT code", "known_error": "In our tests on 74 crystals, 83 quadrupole couplings of various elements lay typically 10% from the measured ones, and within 25% four times in five, though small ones can be far off."}, "notes": ["The gradients are for atoms at rest. Vzz is the tensor's principal value of largest size. A coupling is the size of eQVzz/h, for the isotope's tabulated quadrupole moment Q (Stone, IAEA, INDC(NDS)-0833, 2021). A site's number counts its element's sites in the structure's order."], "caution": "Some of these results are doubtful; see the notes after them.", "values": {"sites": {"Ni1": {"Vzz_1e21_V_per_m2": -5.61, "asymmetry": 0.11, "isotope": "61Ni", "quadrupole_coupling_size_MHz": 22.0, "highest_NQR_line_MHz": 11.0}, "Ni2": {"Vzz_1e21_V_per_m2": -2.32, "asymmetry": 0.04, "isotope": "61Ni", "quadrupole_coupling_size_MHz": 9.1, "highest_NQR_line_MHz": 4.55}, "Ni3": {"Vzz_1e21_V_per_m2": -3.59, "asymmetry": 0.46, "isotope": "61Ni", "quadrupole_coupling_size_MHz": 14.1, "highest_NQR_line_MHz": 7.27}, "Rh": {"Vzz_1e21_V_per_m2": -1.19, "asymmetry": 0.0}, "B1": {"Vzz_1e21_V_per_m2": 0.17, "asymmetry": 0.52, "Vzz_axis": "at 33° to its shortest bond (to Ni)", "isotope": "11B", "quadrupole_coupling_size_MHz": 0.171, "highest_NQR_line_MHz": 0.09}, "B2": {"Vzz_1e21_V_per_m2": 0.59, "asymmetry": 0.26, "Vzz_axis": "at 81° to its shortest bond (to Ni)", "isotope": "11B", "quadrupole_coupling_size_MHz": 0.579, "highest_NQR_line_MHz": 0.293}}}, "structure": {"cell": {"a": 11.431, "b": 3.166, "c": 7.217, "beta": 112.77}, "sites": [["Ni", "4i", 0.0751, 0, 0.1718], ["Ni", "4i", 0.1769, 0, 0.5362], ["Ni", "4i", 0.2906, 0, 0.9052], ["Rh", "4i", 0.44, 0, 0.2907], ["B", "4i", 0.1181, 0, 0.9169], ["B", "4i", 0.3648, 0, 0.6492]], "relaxed_in": "r²SCAN", "starting_structure": "a calculated one from the Alexandria database"}, "ground_state": {"method": "r²SCAN", "program": "our DFT code", "energy_above_hull_meV_per_atom": 58, "magnetic_order": "none"}, "notes_on_the_results": {"notes": ["By Löwdin's projections, B1's p orbital along the axis of Vzz holds 0.91 electrons, and the two across it 0.91 each on average; B2's p orbital along the axis of Vzz holds 0.91 electrons, and the two across it 0.92 each on average. These counts move charge from anions to cations, so they compare only between sites with like neighbours, and to about 0.03 electron. In our tests an imbalance of under 0.2 electron followed the gradient poorly.", "The gradient at Ni1, Ni2 and Ni3 is less sure than the known error says. In our repeats of gradients over 0.3 × 10²¹ V/m² that passed our other checks, our DFT code's and VASP's sizes differed by over a quarter at 17 of 48 sites of Ni and 12 of 44 of Ir, against 4% of all others.", "At Ni1, Ni2, Ni3 and Rh, a coarser mesh of k-points may change the gradient by up to a quarter, or by 0.04 × 10²¹ V/m² where it is small."]}, "run_times": {"this_property": ["Our DFT code, r²SCAN single point with electric field gradients, 2 runs (12 atoms): 19 s (800 k-points) and 34 s (1,620 k-points) on 16 vCPUs (AMD EPYC).", "Our DFT code, r²SCAN single point (12 atoms, 875 k-points): 27 s on 16 vCPUs (AMD EPYC).", "Together these used 21 vCPU-minutes."]}}